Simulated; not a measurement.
{"material": "amorphous SiO₂/largely crystalline HfO₂ with an oxide layer of Ca", "family": "dipole layers between amorphous silica and largely crystalline hafnia", "design": {"dopant": "Ca", "codopant": null, "share": 50}, "added_cations_1e14_per_cm2": {"Ca": 7.26}, "method": "Learned potentials made this structure. NEP89 quenched the two films, and PET-MAD relaxed them, and then, with every mass set to 25 u, melted the middle of the stack at 5000 K, held it at 3200 K for 4.5 ps, cooled it to 1400 K in 9 ps and then to 100 K, and relaxed it. r²SCAN at 500 eV (PAW, Γ point, dipole correction) then relaxed it for up to 12 steps, towards 0.12 eV/Å. Atoms tagged 0 stayed where the potentials put them, and those tagged 2 moved as one body. The undoped stacks' and crystalline oxides' values were calculated beforehand in the DFT code, with the same PAW files. A threshold shift is the vacuum step of a blank, which is the same stack with a layer of HfO₂, less this stack's.", "check_against_measurements": "This method missed its check: for six elements, differences between mean shifts were 0.32 V off, where 0.25 was allowed and predicting no change gives 0.44. That supports a large change's direction, and not its size. The other quantities are unchecked. No measured shift was compared for Ca.", "limits": "There is no silicon channel, gate metal or fixed charge, and the layer was put at the interface by hand. The potentials have no explicit long-range electrostatics. PET-MAD's energies favour large dipoles more than r²SCAN's do, so it probably exaggerates differences between layers. The slab's free faces can set its gap. The melt's height is fixed by an assumed volume for each oxide, which the added thickness mostly repeats.", "note": "This is one small glass. Its step scatters from glass to glass by 0.6 to 1.2 V, depending on the layer, so only the mean of many is a prediction. A state's shares are as the DFT code divides it among the atoms, and another division would give other shares.", "zero_of_the_shifts": "The blank only adds HfO₂ to HfO₂, which should shift nothing, yet its vacuum step lies 0.26 ± 0.05 V from that of the stack with no layer, for an unknown cause. So the zero of these shifts is unsure by about that much, and those from the blank were mostly more negative than the measured ones.", "threshold_shift_of_all_cells_V": {"mean": -0.842, "standard_error": 0.079, "cells": 128, "mean_from_the_stack_with_no_layer": -0.578}, "r2SCAN": {"vacuum_step_hafnia_less_silica_eV": -0.466, "slab_gap_eV": 4.493, "highest_filled_state_shares": {"O": 0.94, "Si": 0.0, "Hf": 0.03, "Ca": 0.03}, "lowest_empty_state_shares": {"O": 0.4, "Si": 0.0, "Hf": 0.6, "Ca": 0.0}, "threshold_shift_V": -0.952, "largest_force_left_eV_per_angstrom": 0.111, "dopants": {"Ca": {"effective_coordination_number": 5.05, "oxygen_bond_angstrom": 2.334, "share_of_its_oxygens_on_Si": 0.59, "share_of_its_oxygens_on_Hf": 0.59}}, "Si_O_Si_bridges": 39, "oxygens_on_one_Si": 18, "O_O_bonds": 0}, "structure_from_the_learned_potentials": {"cell_angstrom": [10.5, 10.5, 29.0], "elements": "O O O O O O Si O O O O O Si Si O O Si O O Si O O Si Si O O O Si O Si Si O O O O O Si O O O Si O O Si Si Si O Si Si Si Si Si O O Si Si O O O O O Si O O Si O O O O O O O Hf O Hf Hf O Hf Hf Hf O Hf O O O O O O O Hf Hf O Hf Hf O O O O Hf O O O Hf O O O O Hf O O O O O Hf O O O Hf Hf Hf O Hf O O O Hf Hf O O O O O O O O O O Hf Hf O O O Hf O Ca O O Ca Ca Ca O O O Ca O Ca O Ca O Ca", "tags": "1101110100001111010000111111010101100110101000101111100111111001100000012111212122221221212121112122112121121112211121111222212211221222212111221111111111111111", "positions_angstrom": [[7.372, 3.869, 11.859], [0.645, 0.852, 13.388], [5.738, 10.232, 6.448], [8.563, 5.236, 13.672], [1.581, 2.956, 12.049], [4.372, 1.001, 10.733], [6.43, 6.566, 7.677], [2.163, 5.829, 12.6], [1.25, 0.537, 7.562], [0.655, 1.933, 5.441], [3.642, 8.702, 6.887], [6.142, 5.999, 9.198], [2.846, 2.837, 16.229], [4.701, 6.138, 10.019], [10.078, 1.29, 9.213], [5.221, 10.124, 12.655], [0.728, 7.141, 8.078], [2.296, 2.053, 9.487], [9.621, 7.134, 5.531], [8.644, 1.46, 8.416], [10.139, 5.967, 7.835], [3.02, 0.403, 5.768], [0.82, 6.702, 12.428], [0.307, 2.37, 12.82], [5.284, 6.635, 11.43], [9.447, 2.239, 11.86], [2.891, 9.894, 13.723], [5.718, 6.886, 12.952], [0.461, 9.756, 5.336], [3.935, 9.124, 12.782], [0.999, 1.764, 8.598], [5.879, 5.348, 13.563], [2.16, 6.698, 7.425], [1.26, 7.593, 9.555], [6.932, 1.259, 11.71], [4.944, 6.432, 6.962], [1.363, 0.512, 5.945], [7.915, 2.409, 9.576], [1.244, 9.84, 15.6], [7.773, 0.113, 8.19], [3.241, 0.71, 9.675], [8.379, 9.39, 6.019], [7.171, 3.172, 14.543], [7.14, 9.61, 7.076], [4.124, 10.233, 6.826], [3.674, 7.267, 7.597], [4.834, 2.35, 12.947], [10.28, 2.947, 6.426], [1.914, 8.631, 10.659], [6.947, 8.132, 16.73], [1.745, 0.337, 14.464], [7.959, 2.439, 11.239], [5.182, 4.097, 19.965], [0.056, 8.493, 7.482], [9.87, 8.713, 6.029], [5.319, 1.183, 12.041], [2.063, 10.11, 9.998], [0.973, 8.299, 11.933], [2.382, 1.664, 15.175], [7.152, 9.388, 17.819], [0.014, 3.335, 14.083], [9.252, 5.818, 6.479], [8.962, 2.128, 6.964], [3.768, 4.884, 10.144], [7.255, 4.355, 13.48], [9.746, 4.379, 5.835], [3.961, 7.389, 9.192], [6.796, 8.162, 7.74], [7.65, 5.815, 6.884], [4.055, 0.388, 8.319], [0.745, 3.134, 7.741], [3.396, 8.592, 11.374], [5.151, 6.634, 22.134], [6.202, 4.077, 17.643], [6.041, 2.632, 16.026], [8.919, 5.65, 18.299], [5.15, 2.75, 23.607], [6.88, 8.263, 19.63], [3.4, 4.046, 23.237], [10.408, 5.113, 14.913], [1.651, 2.751, 23.61], [6.902, 9.298, 23.235], [10.401, 0.268, 21.849], [6.901, 2.797, 21.653], [8.546, 1.62, 20.029], [5.153, 8.003, 23.605], [5.15, 10.443, 23.659], [3.176, 4.502, 18.584], [3.399, 2.796, 21.652], [1.685, 5.752, 17.821], [3.401, 9.297, 23.235], [8.112, 8.303, 15.672], [6.898, 4.047, 23.237], [10.249, 2.873, 19.528], [3.226, 9.427, 17.691], [8.417, 4.076, 19.432], [3.401, 0.269, 21.845], [10.095, 1.7, 17.971], [8.649, 6.633, 22.135], [10.404, 8.047, 21.649], [1.406, 6.458, 15.96], [10.079, 9.565, 17.854], [10.401, 9.294, 23.236], [1.637, 2.012, 19.923], [3.402, 5.519, 21.848], [10.407, 7.03, 18.004], [5.113, 1.567, 19.88], [1.65, 6.633, 22.133], [5.774, 0.784, 15.622], [9.167, 5.226, 16.386], [6.984, 6.87, 17.844], [8.651, 8.002, 23.606], [8.65, 10.444, 23.664], [6.768, 2.898, 19.44], [7.045, 1.663, 17.799], [5.524, 8.355, 16.064], [10.402, 2.794, 21.655], [8.624, 0.331, 18.396], [10.438, 8.372, 19.548], [3.511, 2.786, 19.561], [5.151, 9.251, 19.617], [5.152, 1.384, 22.134], [3.402, 8.046, 21.65], [1.65, 5.192, 23.66], [5.15, 5.193, 23.662], [4.987, 5.48, 18.507], [1.651, 1.383, 22.137], [8.652, 2.752, 23.61], [10.5, 6.858, 13.822], [0.246, 4.614, 18.74], [8.647, 5.192, 23.663], [6.899, 5.519, 21.847], [1.713, 6.892, 19.852], [6.904, 8.047, 21.65], [1.65, 8.001, 23.604], [6.903, 0.271, 21.847], [1.652, 10.442, 23.662], [3.283, 8.377, 19.405], [10.4, 4.047, 23.239], [3.537, 6.845, 17.843], [5.309, 6.768, 19.992], [8.595, 9.462, 19.923], [8.653, 1.384, 22.138], [10.398, 5.519, 21.849], [1.642, 4.54, 10.522], [1.593, 9.484, 19.726], [4.211, 3.484, 15.597], [5.112, 0.078, 17.729], [3.267, 8.115, 15.872], [8.36, 6.332, 11.664], [10.436, 5.931, 11.288], [7.06, 7.726, 12.943], [1.692, 3.961, 16.396], [10.298, 8.195, 15.907], [3.327, 2.001, 17.594], [3.454, 3.985, 13.186], [4.493, 7.806, 13.621], [6.725, 9.591, 14.338], [8.633, 6.881, 19.977], [1.489, 0.333, 17.789]]}, "structure_after_r2SCAN": {"cell_angstrom": [10.5, 10.5, 29.0], "elements": "O O O O O O Si O O O O O Si Si O O Si O O Si O O Si Si O O O Si O Si Si O O O O O Si O O O Si O O Si Si Si O Si Si Si Si Si O O Si Si O O O O O Si O O Si O O O O O O O Hf O Hf Hf O Hf Hf Hf O Hf O O O O O O O Hf Hf O Hf Hf O O O O Hf O O O Hf O O O O Hf O O O O O Hf O O O Hf Hf Hf O Hf O O O Hf Hf O O O O O O O O O O Hf Hf O O O Hf O Ca O O Ca Ca Ca O O O Ca O Ca O Ca O Ca", "tags": "1101110100001111010000111111010101100110101000101111100111111001100000012111212122221221212121112122112121121112211121111222212211221222212111221111111111111111", "positions_angstrom": [[7.246, 3.644, 11.978], [0.459, 0.581, 13.434], [5.738, 10.232, 6.448], [8.333, 4.964, 13.871], [1.477, 2.691, 12.137], [4.289, 0.808, 10.792], [6.43, 6.566, 7.677], [2.197, 5.607, 12.789], [1.25, 0.537, 7.562], [0.655, 1.933, 5.441], [3.642, 8.702, 6.887], [6.142, 5.999, 9.198], [2.58, 2.446, 16.406], [4.669, 6.072, 9.958], [10.078, 1.299, 9.208], [5.066, 9.997, 12.8], [0.728, 7.141, 8.078], [2.279, 1.964, 9.528], [9.621, 7.134, 5.531], [8.644, 1.46, 8.416], [10.139, 5.967, 7.835], [3.02, 0.403, 5.768], [0.85, 6.434, 12.511], [0.174, 2.114, 12.866], [5.118, 6.459, 11.449], [9.322, 2.01, 11.914], [2.702, 9.628, 13.848], [5.554, 6.658, 12.964], [0.461, 9.756, 5.336], [3.802, 8.96, 12.889], [0.999, 1.764, 8.598], [5.686, 5.136, 13.615], [2.16, 6.698, 7.425], [1.186, 7.529, 9.584], [6.804, 1.08, 11.699], [4.944, 6.432, 6.962], [1.363, 0.512, 5.945], [7.879, 2.329, 9.619], [0.94, 9.561, 15.675], [7.773, 0.113, 8.19], [3.195, 0.585, 9.687], [8.379, 9.39, 6.019], [6.875, 2.942, 14.671], [7.14, 9.61, 7.076], [4.124, 10.233, 6.826], [3.674, 7.267, 7.597], [4.718, 2.213, 12.976], [10.28, 2.947, 6.426], [1.853, 8.502, 10.719], [6.622, 7.696, 16.881], [1.51, 0.04, 14.551], [7.846, 2.269, 11.28], [4.804, 3.603, 20.116], [0.056, 8.493, 7.482], [9.87, 8.713, 6.029], [5.214, 1.016, 12.105], [2.021, 9.978, 10.014], [0.951, 8.044, 12.006], [2.173, 1.382, 15.221], [6.791, 8.948, 17.973], [-0.105, 3.081, 14.138], [9.252, 5.818, 6.479], [8.962, 2.128, 6.964], [3.704, 4.837, 9.894], [7.011, 4.1, 13.572], [9.746, 4.379, 5.835], [3.961, 7.389, 9.192], [6.796, 8.162, 7.74], [7.65, 5.815, 6.884], [4.055, 0.388, 8.319], [0.745, 3.134, 7.741], [3.322, 8.485, 11.443], [4.756, 6.116, 22.287], [5.936, 3.678, 17.839], [5.839, 2.28, 16.189], [8.538, 5.148, 18.426], [4.756, 2.232, 23.76], [6.514, 7.775, 19.783], [3.006, 3.528, 23.39], [10.111, 4.798, 15.022], [1.256, 2.232, 23.762], [6.507, 8.779, 23.388], [10.006, -0.251, 22.002], [6.506, 2.278, 21.806], [8.173, 1.126, 20.194], [4.758, 7.484, 23.758], [4.756, 9.924, 23.812], [2.775, 4.042, 18.806], [3.004, 2.277, 21.805], [1.302, 5.287, 17.971], [3.006, 8.778, 23.388], [7.807, 7.88, 15.838], [6.504, 3.528, 23.39], [9.875, 2.404, 19.689], [2.853, 8.956, 17.832], [8.069, 3.588, 19.613], [3.006, -0.25, 21.998], [9.712, 1.248, 18.123], [8.254, 6.114, 22.288], [10.01, 7.528, 21.801], [1.022, 6.08, 16.091], [9.738, 9.114, 18.021], [10.006, 8.776, 23.389], [1.256, 1.506, 20.066], [3.007, 5.0, 22.001], [10.004, 6.56, 18.143], [4.733, 1.08, 20.016], [1.256, 6.114, 22.286], [5.496, 0.454, 15.761], [8.9, 4.699, 16.536], [6.645, 6.429, 17.971], [8.256, 7.483, 23.759], [8.256, 9.925, 23.817], [6.412, 2.429, 19.622], [6.721, 1.234, 17.956], [5.205, 7.948, 16.205], [10.007, 2.276, 21.808], [8.261, -0.136, 18.566], [10.06, 7.876, 19.708], [3.129, 2.306, 19.733], [4.78, 8.757, 19.743], [4.757, 0.865, 22.287], [3.007, 7.527, 21.803], [1.256, 4.674, 23.813], [4.756, 4.674, 23.814], [4.597, 4.988, 18.671], [1.256, 0.864, 22.289], [8.257, 2.233, 23.762], [10.333, 6.544, 13.799], [-0.12, 4.136, 18.893], [8.252, 4.674, 23.816], [6.505, 5.0, 22.0], [1.329, 6.396, 19.977], [6.51, 7.529, 21.802], [1.256, 7.482, 23.757], [6.508, -0.248, 22.0], [1.257, 9.923, 23.815], [2.916, 7.883, 19.543], [10.005, 3.528, 23.392], [3.167, 6.362, 17.959], [4.918, 6.275, 20.133], [8.223, 8.969, 20.08], [8.258, 0.865, 22.291], [10.004, 5.0, 22.002], [1.726, 4.312, 10.617], [1.226, 8.98, 19.89], [3.98, 3.116, 15.863], [4.749, -0.358, 17.871], [2.964, 7.678, 15.997], [8.55, 6.301, 12.11], [10.523, 5.657, 11.342], [6.9, 7.496, 13.043], [1.442, 3.584, 16.551], [10.004, 7.877, 16.098], [2.958, 1.545, 17.743], [3.178, 3.608, 13.529], [4.381, 7.63, 13.673], [6.41, 9.233, 14.539], [8.242, 6.371, 20.124], [1.132, -0.109, 17.994]]}, "run_times": ["melt and quench of 2 cells with the learned potential PET-MAD, 64 runs (160 atoms): 2,224 to 5,007 s each on 4 vCPUs (AMD EPYC, Intel Xeon).", "r²SCAN relaxation, 128 runs (160 atoms): 94 to 841 s each on 16 vCPUs (AMD EPYC, Intel Xeon).", "HSE06 single point, 4 runs (160 atoms): 440 to 697 s each on 16 vCPUs (AMD EPYC, Intel Xeon)."]}